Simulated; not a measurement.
{"formula": "LiPuS2", "space_group": "R-3m", "property": "relaxed structure and formation energy", "method": {"name": "r²SCAN", "program": "dft", "known_error": "On compounds of Pa to Cm in our tests, with or without rVV10, it missed over 50 measured formation enthalpies by 0.07 to 0.08 eV per atom and 147 volumes by 2.2% on average."}, "notes": ["A learned potential took the relaxation's first steps, and DFT finished it. No distortion of lower symmetry was looked for, except any that an order of spins or orbitals brings, so the crystal may be unstable against one.", "The values with spin–orbit coupling rest on a further run, with no atom moved and the spins started along c. All the others leave it out. With Pa to Cm we haven't tested the coupling's effect on the formation energy against measurement, and it can differ much between functionals and between programs.", "The hull is built from a list of measured and predicted phases of these elements, in the same method. Most of those were relaxed by a learned potential and then loosely by DFT, which in a few left the potential's cell as it was.", "In our tests the cohesive energies of Th to Cm missed by up to 1 eV per atom.", "The density takes Pu's mass number as 244.", "Our list of phases has no other structure of this formula, so none was compared.", "A partly filled 5f shell has several states in r²SCAN, and a calculation can end in one that is up to 0.1 eV per atom above the lowest, with another gap and another ranking of the magnetic orders.", "The moments on plutonium are the spins alone, without the orbital moment, which opposes the spin and is usually as large or larger. The real moments on plutonium, and their order, may be quite different, or they may vanish. With five 5f electrons plutonium's real moment is about 1 μB at most, and with six it is zero, so a larger spin here doesn't mean a larger real moment.", "Plutonium has no stable isotope, so this crystal is radioactive.", "r²SCAN can choose the wrong magnetic order, or give one to a crystal that really has none."], "caution": "Some of these results are doubtful; see the notes after them.", "structure": {"cell": {"a": 4.024, "c": 18.442}, "sites": [["Li", "3a", 0, 0, 0], ["Pu", "3b", 0, 0, 0.5], ["S", "6c", 0, 0, 0.2508]], "relaxed_in": "r²SCAN", "before_relaxation": {"source": "a calculated one from the Alexandria database", "left_out_as_compressed": true, "compared_with": "the relaxed cell, which is over 3% larger"}}, "values": {"formation_energy_eV_per_atom": -1.907, "energy_above_hull_meV_per_atom": 14, "cohesive_energy_eV_per_atom": 4.59, "band_gap_eV": 0.28, "gap_is_direct": false, "least_direct_gap_eV": 0.68, "density_g_per_cm3": 6.07, "volume_Å3_per_atom": 21.55, "magnetic_order": "ferromagnetic", "kind_of_order_is_decided_in_this_method": false, "net_moment_μB_per_formula_unit": 5.0, "formation_energy_with_spin_orbit_eV_per_atom": -1.891, "band_gap_with_spin_orbit_eV": 0.33, "dimensions_of_bonding": 3, "is_polar": false, "nearest_neighbours_Å": {"Li–S": 2.78, "Pu–S": 2.79}, "neighbours": {"Li": "6 S at 2.78 Å [LiS₆ octahedron]", "Pu": "6 S at 2.79 Å [PuS₆ octahedron]", "S": "3 Li at 2.78 Å and 3 Pu at 2.79 Å"}, "shortest_distances_of_other_pairs_Å": {"Li–Pu": 3.85}, "lowest_mixture_of_other_formulas": [{"formula": "Pu2S3", "space_group": "Pnma", "share_of_atoms": 0.625, "formation_energy_eV_per_atom": -2.167, "structure_is_by_analogy": true}, {"formula": "Li2S", "space_group": "Fm-3m", "share_of_atoms": 0.375, "formation_energy_eV_per_atom": -1.511, "structure_is_from": "the Materials Project"}], "energy_above_that_mixture_meV_per_atom": 14}, "notes_on_the_results": {"notes": ["Opposed spins lay about as low or lower in the rougher runs, and that order may not have been relaxed in the structure by which parallel spins then gained, so the kind of order isn't decided.", "Through its 6 S, Li shares edges with 6 Li and 6 Pu, and corners with 6 Pu. Through its 6 S, Pu shares edges with 6 Li and 6 Pu, and corners with 6 Li.", "The formation energy is relative to bcc Li, distorted δ-Pu (not its usual form, antiferromagnetic in r²SCAN, unlike the real metal) and orthorhombic S₈.", "The gap depends on the magnetic order: on the k-points of the final runs in r²SCAN, an order with opposed spins at +7.2 meV per Pu has a gap about 0.6 eV wider than the given order's.", "A distortion to a lower symmetry strains the crystal by up to 0.6%, which is averaged out in the structure that is given.", "The band gap is indirect, from Γ to the zone-boundary point k = (0.5, 0, 0.5). Both edges of the gap belong to the majority spin. The least direct gap within one spin lies at the zone-boundary point k = (0.5, 0, 0.5). r²SCAN puts the filled 5f levels of plutonium too high and the empty ones too low, so the real gap may be much wider than r²SCAN's. Here k is in the reciprocal axes of the conventional cell.", "Spin–orbit coupling changes the gap by at most a third, and on average narrows the direct gaps by under a third of the least one, so the bands are taken not to be inverted by it."]}, "run_times": {"relaxation_and_ground_state": ["The learned potential PET-OMat, first guess at the structure, which DFT may not use (4 atoms): 8 s on 4 vCPUs (AMD EPYC).", "r²SCAN single point, 7 runs (spin-polarised): from 17 s (4 atoms, 108 k-points) to 80 s (8 atoms, 196 k-points, light settings) on 4 vCPUs (Intel Xeon), summing to 5.2 min.", "r²SCAN single point, 5 runs (spin-polarised): from 25 s (8 atoms, 256 k-points) to 55 s (16 atoms, 128 k-points) on 16 vCPUs, summing to 3.3 min.", "r²SCAN relaxation (4 atoms, 500 k-points, spin-polarised, 6 steps): 96 s on 4 vCPUs (Intel Xeon).", "r²SCAN relaxation, 4 runs (spin-polarised): from 42 s (8 atoms, 120 k-points, 5 steps) to 5.2 min (16 atoms, 128 k-points, 5 steps) on 16 vCPUs (Intel Xeon), summing to 9.8 min.", "r²SCAN single point with band energies (4 atoms, 405 k-points, bands at 359 k-points, spin-polarised): 31 s on 16 vCPUs (Intel Xeon).", "r²SCAN single point with band energies, 3 runs (4 atoms, spin-polarised): from 27 s (144 k-points, bands at 17 k-points) to 98 s (405 k-points, bands at 51 k-points) on 4 vCPUs (Intel Xeon), summing to 2.9 min.", "r²SCAN+SOC single point with band energies (4 atoms, 144 k-points, bands at 17 k-points): 59 s on 4 vCPUs (Intel Xeon).", "r²SCAN+SOC single point with band energies (4 atoms, 144 k-points, with a search for the band edges over many further k-points): 23 s on 16 vCPUs (AMD EPYC).", "Together these used 4.4 vCPU-hours."]}}